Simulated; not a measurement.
{"formula": "Sc2O2IBr", "space_group": "C2/m", "property": "electric field gradients and quadrupole couplings", "method": {"name": "r²SCAN+rVV10", "program": "dft", "known_error": "In our tests on 74 crystals, 83 quadrupole couplings of various elements lay typically 10% from the measured ones, and within 25% four times in five, though small ones can be far off."}, "notes": ["The gradients are for atoms at rest. Vzz is the tensor's principal value of largest size. A coupling is the size of eQVzz/h, for the isotope's tabulated quadrupole moment Q (Stone, IAEA, INDC(NDS)-0833, 2021). A site's number counts its element's sites in the structure's order.", "Spin–orbit coupling is left out, which can move the gradients at and beside I. In our tests it moved some heavy elements' by next to nothing, and Bi's in Bi₂Se₃ by over half.", "The remaining notes are on the crystal's structure and ground state.", "The gap in r²SCAN+rVV10 is typically 20 to 30% too narrow, by our tests.", "With spin–orbit coupling a gap in r²SCAN+rVV10 is usually too narrow, so it needn't be nearer the real one than the gap without."], "structure": {"cell": {"a": 18.515, "b": 3.82, "c": 7.094, "beta": 93.04}, "sites": [["Sc", "4i", 0.196, 0, 0.1166], ["Sc", "4i", 0.1985, 0, 0.6189], ["O", "4i", 0.2555, 0, 0.3715], ["O", "4i", 0.2575, 0, 0.8807], ["I", "4i", 0.4058, 0, 0.6459], ["Br", "4i", 0.0883, 0, 0.8486]], "relaxed_in": "r²SCAN+rVV10", "starting_structure": "a calculated one, made by putting other elements into a structure from the Materials Project or the Crystallography Open Database and relaxing it with the learned potential PET-OMat"}, "values": {"sites": {"Sc1": {"Vzz_1e21_V_per_m2": 3.22, "asymmetry": 0.39, "isotope": "45Sc", "quadrupole_coupling_size_MHz": 17.1, "highest_NQR_line_MHz": 3.61}, "Sc2": {"Vzz_1e21_V_per_m2": 3.61, "asymmetry": 0.14, "isotope": "45Sc", "quadrupole_coupling_size_MHz": 19.2, "highest_NQR_line_MHz": 4.11}, "O1": {"Vzz_1e21_V_per_m2": -1.05, "asymmetry": 0.74, "isotope": "17O", "quadrupole_coupling_size_MHz": 0.652, "highest_NQR_line_MHz": 0.18}, "O2": {"Vzz_1e21_V_per_m2": 0.97, "asymmetry": 0.54, "isotope": "17O", "quadrupole_coupling_size_MHz": 0.603, "highest_NQR_line_MHz": 0.172}, "I": {"Vzz_1e21_V_per_m2": -6.59, "asymmetry": 0.65, "isotope": "127I", "quadrupole_coupling_size_MHz": 110, "highest_NQR_line_MHz": 30.7}, "Br": {"Vzz_1e21_V_per_m2": -9.94, "asymmetry": 0.4, "Vzz_axis": "along b", "isotope": "79Br", "quadrupole_coupling_size_MHz": 74.2, "highest_NQR_line_MHz": 38.1}}}, "ground_state": {"method": "r²SCAN+rVV10", "program": "dft", "energy_above_hull_meV_per_atom": 0, "magnetic_order": "none"}, "notes_on_the_results": {"notes": ["By Löwdin's projections, Br's p orbital along the axis of Vzz holds 1.88 electrons, and the two across it 1.78 each on average. These counts move charge from anions to cations, so they compare only between sites with like neighbours, and to about 0.03 electron. In our tests an imbalance of under 0.2 electron followed the gradient poorly."]}, "run_times": {"this_property": ["r²SCAN+rVV10 single point with electric field gradients (12 atoms, 160 k-points): 6 s on 16 vCPUs (AMD EPYC).", "r²SCAN+rVV10 single point (12 atoms, 160 k-points): 10 s on 16 vCPUs (AMD EPYC).", "Together these used 4.3 vCPU-minutes."]}}